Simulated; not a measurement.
{"formula": "La2Ni12P5", "space_group": "P2_1/m", "property": "Bader charges", "method": {"name": "r²SCAN, with Bader's analysis of the density", "program": "our DFT code", "known_error": "In our tests on over 100 crystals, our DFT code's and VASP's mean charges of an element differed by 0.01 e in the median, and by about 0.3 e at most, in perchlorates, where our DFT code's match a calculation with all the electrons."}, "notes": ["Sites are numbered by element in the order of the structure's list, and are given only where an element's atoms differ by 0.05 e or more.", "A Bader charge is not an oxidation state: in a salt it's usually smaller, and in an alloy it also counts how the atoms share the space.", "Our own script averages the atoms' charges, and gives any maximum of the density on a bond between two like atoms of a non-metal or metalloid to those atoms.", "Electrons between the atoms, as in an electride, count as an atom's unless the density has a maximum there."], "structure": {"cell": {"a": 10.892, "b": 3.663, "c": 13.077, "beta": 107.88}, "sites": [["La", "2e", 0.2216, 0.25, 0.184], ["La", "2e", 0.2514, 0.25, 0.6874], ["Ni", "2e", 0.2015, 0.25, 0.4174], ["Ni", "2e", 0.2144, 0.25, 0.9396], ["Ni", "2e", 0.4275, 0.25, 0.5131], ["Ni", "2e", 0.4345, 0.25, 0.9492], ["Ni", "2e", 0.5078, 0.25, 0.1589], ["Ni", "2e", 0.5132, 0.25, 0.3504], ["Ni", "2e", 0.6524, 0.25, 0.6342], ["Ni", "2e", 0.6544, 0.25, 0.9378], ["Ni", "2e", 0.9042, 0.25, 0.1942], ["Ni", "2e", 0.9188, 0.25, 0.5097], ["Ni", "2e", 0.9225, 0.25, 0.0099], ["Ni", "2e", 0.9424, 0.25, 0.704], ["P", "2e", 0.0099, 0.25, 0.8795], ["P", "2e", 0.5465, 0.25, 0.7589], ["P", "2e", 0.6884, 0.25, 0.1104], ["P", "2e", 0.7008, 0.25, 0.4859], ["P", "2e", 0.9934, 0.25, 0.3715]], "relaxed_in": "r²SCAN", "starting_structure": "a calculated one from the Materials Project"}, "values": {"mean_charges_e": {"La": 1.55, "Ni": 0.01, "P": -0.63}, "charges_of_unlike_sites_e": {"La1": 1.51, "La2": 1.59, "Ni1": 0.0, "Ni2": 0.01, "Ni3": 0.06, "Ni4": 0.06, "Ni5": 0.02, "Ni6": 0.02, "Ni7": -0.11, "Ni8": -0.11, "Ni9": 0.06, "Ni10": 0.08, "Ni11": -0.01, "Ni12": -0.01, "P1": -0.62, "P2": -0.74, "P3": -0.58, "P4": -0.6, "P5": -0.62}, "mean_basin_volumes_Å3": {"La": 19.5, "Ni": 11.4, "P": 14.6}}, "ground_state": {"method": "r²SCAN", "program": "our DFT code", "energy_above_hull_meV_per_atom": 0, "magnetic_order": "none"}, "run_times": {"this_property": ["Our DFT code, r²SCAN single point with Bader charges (38 atoms, 180 k-points): 2.6 min on 16 vCPUs (AMD EPYC)."]}}